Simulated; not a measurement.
{"formula": "Rh4Cu3Sb", "space_group": "I4/mmm", "property": "orbital make-up of the electronic states", "method": {"name": "r²SCAN, with Löwdin's projections of the states", "program": "our DFT code", "known_error": "In our tests on 61 crystals, our DFT code and VASP agreed within 0.05 eV on a centre and 1 point on a share nine times in ten, but another choice of orbitals often changes a share by 10 to 60% of itself, and typically moves a centre by 0.1 eV, or by 0.3 for an early metal's d and 0.7 for a metal's p."}, "notes": ["Our DFT code projects the states on free atoms' orbitals, made orthogonal by Löwdin's method, and our own script averages over energy, so counts and shares are approximate.", "A shell's centre is the mean energy of the middle 80% of its filled states, over all its element's atoms, and its marks are the means around their 10% and 90% points. Its count includes its share of the bonds, so a formally empty shell has one too.", "Energies are from the Fermi level, and states are counted down to −12 eV, or −17 for Sb 5s and Sb 5p. A shell may have gaps between its marks, so its centre is a mean and needn't be a level. Weight in a distant band can pull a mark far out, and the centre too.", "Densities of states are of both spins, and are converged to about 5%, except beside narrow peaks and in dips. Those at the Fermi level are averaged over about 0.1 eV, so beside a steep edge they take in its tail.", "The rest of the states lies in shells that aren't named, such as most elements' outer s, or in no orbital, as between the atoms. Most metals' empty p shells aren't projected on, so their neighbours' counts and shares take in part of that weight.", "These states are calculated without spin–orbit coupling, which would split Sb 5p."], "structure": {"cell": {"a": 4.315, "c": 11.728}, "sites": [["Rh", "8g", 0, 0.5, 0.1279], ["Cu", "2a", 0, 0, 0], ["Cu", "4e", 0, 0, 0.2438], ["Sb", "2b", 0, 0, 0.5]], "relaxed_in": "r²SCAN", "starting_structure": "a calculated one from the Alexandria database"}, "values": {"filled_shells": {"Rh 4d": {"electrons_per_atom": 8.5, "centre_eV": -2.37, "lower_mark_eV": -4.8, "upper_mark_eV": -0.4}, "Cu 3d": {"electrons_per_atom": 9.7, "centre_eV": -2.37, "lower_mark_eV": -3.9, "upper_mark_eV": -0.9}, "Sb 5s": {"electrons_per_atom": 1.4, "centre_eV": -10.83, "lower_mark_eV": -11.6, "upper_mark_eV": -5.0}, "Sb 5p": {"electrons_per_atom": 3.1, "centre_eV": -5.07, "lower_mark_eV": -6.7, "upper_mark_eV": -1.9}}, "states_at_the_fermi_level_per_eV_per_atom": 1.06, "mean_states_per_eV_per_atom_in_ranges_from_the_fermi_level": {"−1.5 to 0 eV": 1.72, "−0.3 to 0 eV": 1.53, "0 to 0.3 eV": 0.63, "0 to 1.5 eV": 0.37}, "shares_at_the_fermi_level_percent": {"Rh 4d": 72, "Cu 3d": 22, "Sb 5p": 2, "the rest": 4}, "states_at_the_fermi_level_per_eV_per_atom_of_its_element": {"Rh 4d": 1.53, "Cu 3d": 0.62, "Sb 5s": 0.029, "Sb 5p": 0.13}}, "ground_state": {"method": "r²SCAN", "program": "our DFT code", "energy_above_hull_meV_per_atom": 39, "magnetic_order": "none"}, "notes_on_the_results": {"notes": ["Within 1.5 eV of the Fermi level the density of states, per eV and atom and averaged over about 0.1 eV, is highest (2.75) at −1.25 eV. It stays above half of that from −2.08 to −0.98 eV, which reaches beyond those 1.5 eV. Within 1.5 eV of the Fermi level it is lowest (0.22) at +0.65 eV."]}, "run_times": {"this_property": ["Our DFT code, r²SCAN single point with density of states (8 atoms, 9×9×9 k-mesh, 16×16×16 k-mesh for the density of states): 33 s on 16 vCPUs (AMD EPYC)."]}}